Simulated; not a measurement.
{"material": "Cu(111) on YTaO₄(−111) (M′-fergusonite structure)", "family": "metal films on oxides and halides", "design": {"metal": "Cu(111)", "substrate": "YTaO4(-111)"}, "interface": "Cu(111) on YTaO₄(−111) (M′-fergusonite structure)", "metal_structure": "fcc", "model": "A clean film on a clean face, at 0 K. It is strained to a common cell with at least six of its atoms to a layer, and never to a smaller one or a multiple of that, even where the two lattices match, so it usually meets the face at many different sites. The work of adhesion is the work to part them, or twice the metal's surface energy if that is less. The contact angle follows from it by the Young–Dupré equation.", "method": "r²SCAN+rVV10 with PAW at 450 eV, in the DFT code. The learned potential PET-MAD searched for the face's reconstruction and the film's placing, and DFT relaxed the lowest that it found, with the ceramic's lower half held and the film's outer layers rigid. There is no dipole correction. Each material's crystal and surface energy, and an insulator's band edges, were calculated once beforehand, and aren't among this design's timed runs.", "check_against_measurements": {"summary": "The work of adhesion was compared with published wetting, mostly read at second hand (Harding 1970, Ogino 1973, Li 1992, Gladkikh 2015, and others). Nearly all is of liquid drops, whose works were divided by 0.78, the median ratio of the liquids' measured tensions to the calculated surface energies. On 46 pairs, changes were 0.73 J/m² off, against 0.84 for predicting none, but changes of substrate alone were no better than predicting none, and Fe, Co and Ni on silica came out about 1 J/m² too low. So the least change is supported only for a change of metal. A single contact angle, fitted to all pairs, does better, at 0.60. Pairs that reacted in the laboratory were left out, though some are allowed here, such as Ti on MgO. The angle was not scored, and the height and the barrier are unchecked. Three pairs that were found later, on Y₂O₃ and BaTiO₃, were missed by 0.4 to 0.6 J/m², and leave those figures nearly as they are. Only 16 of the listed crystals were compared, so the rest are unchecked, as are films of Sb, Bi and compounds.", "properties": {"work of adhesion": {"bar": "missed, with an error in a change of 0.73 J/m² where at most 0.45 was allowed, and 73% of signs right where 80% were needed", "least_change_taken_as_resolved": "0.8 J/m²"}}, "failed": {"a work of adhesion's change between two substrates": "an error in a change of 0.68 J/m², against a bar of 0.45 and 0.60 for predicting no change"}}, "warnings": ["There is no Hubbard U, and no spin unless the metal is a magnet, so electrons that pass to the oxide's cations are poorly described."], "work_of_adhesion_J_per_m2": 0.79, "work_to_part_J_per_m2": 0.79, "work_to_part_before_sides_relax_J_per_m2": 1.14, "work_to_part_by_PET_MAD_J_per_m2": 0.43, "given_back_as_sides_relax_J_per_m2": {"film": 0.05, "ceramic": 0.3}, "contact_angle_degrees": 125, "metal_surface_energy_J_per_m2": 1.85, "ceramic_surface_energy_mean_of_both_faces_J_per_m2": 1.17, "first_layer_above_highest_ceramic_atom_angstrom": 1.95, "first_layer_to_nearest_ceramic_atom": {"Cu–O": {"least_angstrom": 2.03, "mean_angstrom": 2.59, "film_atoms": 17, "film_atoms_near_the_least": 5, "near_means_within_angstrom": 0.35}, "Cu–Ta": {"least_angstrom": 2.77, "mean_angstrom": 3.56, "film_atoms": 17, "film_atoms_near_the_least": 3, "near_means_within_angstrom": 0.35}, "Cu–Y": {"least_angstrom": 3.09, "mean_angstrom": 3.59, "film_atoms": 17, "film_atoms_near_the_least": 8, "near_means_within_angstrom": 0.35}}, "in_the_top_angstrom_of_a_cell_of_the_bare_face": "4 O", "area_angstrom2": 92.4, "film_principal_strains": [0.0405, -0.0486], "angle_as_laid_between_film_shortest_in_plane_bond_and_face_shortest_repeat_degrees": 17.7, "k_mesh": [4, 2, 1], "electron_barrier_with_HSE06_edges_eV": 1.89, "ceramic_HSE06_gap_on_its_mesh_eV": 5.75, "barrier_range_over_the_middle_atoms_eV": 0.33, "barrier_definition": "The bulk's HSE06 conduction edge, lined up on the electrostatic potential at the slab's middle atoms, less the slab's r²SCAN+rVV10 Fermi level. The range is the span of those atoms' line-ups. That span is between single sites of a thin, relaxed slab, and isn't the mean's error. In 173 test designs the innermost atoms alone moved the mean by at most about 0.25 eV.", "bulk_HSE06_and_r2SCAN_edges_seconds_on_16_CPUs": 59, "crystals": ["YTaO₄ is indexed in P2/c, with a = 5.103 Å, b = 5.430 Å, c = 5.291 Å, β = 96.4°, as DFT relaxed it. It started from the Crystallography Open Database's entry 1535553, which PET-MAD relaxed first."], "structure_relaxed_by_PET_MAD": {"cell_angstrom": [[6.927, 0.0, 0.0], [-0.283, 13.339, 0.0], [0.0, 0.0, 27.645]], "elements": ["O", "O", "O", "O", "O", "O", "O", "O", "Ta", "Ta", "Y", "Y", "Y", "Y", "Ta", "Ta", "O", "O", "O", "O", "O", "O", "O", "O", "O", "O", "O", "O", "O", "O", "O", "O", "Ta", "Ta", "Y", "Y", "Y", "Y", "Ta", "Ta", "O", "O", "O", "O", "O", "O", "O", "O", "O", "O", "O", "O", "O", "O", "O", "O", "Ta", "Ta", "Y", "Y", "Y", "Y", "Ta", "Ta", "O", "O", "O", "O", "O", "O", "O", "O", "Cu", "Cu", "Cu", "Cu", "Cu", "Cu", "Cu", "Cu", "Cu", "Cu", "Cu", "Cu", "Cu", "Cu", "Cu", "Cu", "Cu", "Cu", "Cu", "Cu", "Cu", "Cu", "Cu", "Cu", "Cu", "Cu", "Cu", "Cu", "Cu", "Cu", "Cu", "Cu", "Cu", "Cu", "Cu", "Cu", "Cu", "Cu", "Cu", "Cu", "Cu", "Cu", "Cu", "Cu", "Cu", "Cu", "Cu", "Cu", "Cu", "Cu", "Cu", "Cu", "Cu", "Cu", "Cu", "Cu", "Cu", "Cu", "Cu", "Cu", "Cu", "Cu", "Cu", "Cu", "Cu", "Cu", "Cu", "Cu"], "positions_angstrom": [[5.484, 6.025, 5.5], [1.879, 12.694, 5.5], [2.38, 6.428, 5.918], [5.703, 13.097, 5.918], [4.481, 2.156, 5.817], [0.876, 8.826, 5.817], [0.356, 2.596, 6.27], [3.678, 9.265, 6.27], [4.143, 5.379, 6.612], [0.538, 12.049, 6.612], [2.456, 1.751, 6.638], [5.778, 8.42, 6.638], [0.614, 4.918, 6.705], [3.937, 11.588, 6.705], [5.84, 1.455, 6.784], [2.235, 8.125, 6.784], [2.725, 4.014, 6.606], [6.047, 10.684, 6.606], [5.454, 4.443, 7.593], [1.849, 11.113, 7.593], [0.782, 0.296, 7.666], [4.104, 6.965, 7.666], [4.092, 0.344, 7.735], [0.487, 7.014, 7.735], [5.765, 1.886, 8.756], [2.16, 8.555, 8.756], [2.425, 2.093, 8.892], [5.747, 8.762, 8.892], [0.94, 4.472, 8.924], [4.262, 11.142, 8.924], [3.652, 4.917, 9.601], [0.047, 11.587, 9.601], [4.082, 0.858, 9.661], [0.477, 7.528, 9.661], [5.743, 4.022, 9.783], [2.138, 10.692, 9.783], [0.618, 0.554, 9.878], [3.941, 7.224, 9.878], [2.283, 3.724, 9.983], [5.604, 10.394, 9.985], [6.037, 6.336, 10.091], [2.432, 13.004, 10.091], [5.438, 0.1, 10.734], [1.833, 6.777, 10.74], [3.966, 2.509, 10.765], [0.357, 9.179, 10.768], [0.555, 2.655, 10.888], [3.867, 9.33, 10.891], [2.197, 4.181, 11.915], [5.516, 10.845, 11.924], [5.695, 4.336, 12.088], [2.067, 11.011, 12.1], [0.937, 0.11, 12.187], [4.256, 6.76, 12.19], [3.594, 0.506, 12.97], [0.006, 7.185, 12.98], [0.457, 3.124, 12.804], [3.788, 9.792, 12.815], [2.13, 6.282, 12.965], [5.444, 12.956, 12.956], [3.877, 2.802, 13.019], [0.272, 9.474, 13.027], [5.538, 5.902, 13.225], [1.914, 12.573, 13.224], [5.986, 1.947, 13.284], [2.378, 8.635, 13.313], [1.796, 2.403, 13.874], [5.119, 8.991, 13.834], [0.446, 4.796, 13.827], [3.767, 11.44, 13.854], [3.95, 4.911, 14.044], [0.3, 11.634, 14.047], [6.954, 9.787, 16.125], [8.948, 11.368, 16.06], [8.544, 13.697, 16.0], [8.091, 16.028, 15.905], [7.517, 18.414, 15.883], [7.376, 7.431, 15.947], [11.369, 10.627, 15.97], [10.928, 12.97, 15.97], [10.548, 15.296, 16.101], [10.08, 17.682, 15.924], [9.551, 20.029, 16.062], [9.318, 8.992, 15.916], [6.519, 12.161, 15.908], [6.01, 14.507, 15.977], [12.486, 16.858, 16.075], [12.033, 19.275, 16.045], [11.863, 8.255, 15.788], [6.295, 8.421, 18.024], [8.363, 10.012, 18.072], [7.865, 12.366, 18.055], [7.445, 14.728, 18.008], [7.01, 17.069, 18.005], [6.529, 19.406, 18.038], [10.798, 9.221, 17.945], [10.356, 11.583, 18.057], [9.892, 13.933, 18.072], [9.427, 16.31, 18.008], [8.959, 18.635, 17.991], [8.774, 7.662, 18.043], [5.856, 10.801, 18.034], [12.371, 13.142, 17.985], [11.924, 15.509, 18.088], [11.418, 17.866, 18.058], [10.976, 20.232, 18.049], [5.739, 7.088, 20.089], [7.743, 8.657, 20.089], [7.285, 11.011, 20.089], [6.828, 13.365, 20.089], [6.371, 15.719, 20.089], [5.913, 18.073, 20.089], [10.204, 7.872, 20.089], [9.747, 10.226, 20.089], [9.29, 12.58, 20.089], [8.832, 14.934, 20.089], [8.375, 17.288, 20.089], [7.917, 19.642, 20.089], [12.208, 9.442, 20.089], [11.751, 11.796, 20.089], [11.294, 14.15, 20.089], [10.836, 16.504, 20.089], [10.379, 18.858, 20.089], [6.77, 9.703, 22.145], [8.774, 11.273, 22.145], [8.317, 13.627, 22.145], [7.859, 15.981, 22.145], [7.402, 18.335, 22.145], [7.227, 7.349, 22.145], [11.236, 10.488, 22.145], [10.778, 12.842, 22.145], [10.321, 15.196, 22.145], [9.863, 17.55, 22.145], [9.406, 19.904, 22.145], [9.231, 8.919, 22.145], [6.312, 12.057, 22.145], [5.855, 14.411, 22.145], [12.325, 16.765, 22.145], [11.867, 19.119, 22.145], [11.693, 8.134, 22.145]]}, "structure_relaxed_by_DFT": {"cell_angstrom": [[6.927, 0.0, 0.0], [-0.283, 13.339, 0.0], [0.0, 0.0, 27.645]], "elements": ["O", "O", "O", "O", "O", "O", "O", "O", "Ta", "Ta", "Y", "Y", "Y", "Y", "Ta", "Ta", "O", "O", "O", "O", "O", "O", "O", "O", "O", "O", "O", "O", "O", "O", "O", "O", "Ta", "Ta", "Y", "Y", "Y", "Y", "Ta", "Ta", "O", "O", "O", "O", "O", "O", "O", "O", "O", "O", "O", "O", "O", "O", "O", "O", "Ta", "Ta", "Y", "Y", "Y", "Y", "Ta", "Ta", "O", "O", "O", "O", "O", "O", "O", "O", "Cu", "Cu", "Cu", "Cu", "Cu", "Cu", "Cu", "Cu", "Cu", "Cu", "Cu", "Cu", "Cu", "Cu", "Cu", "Cu", "Cu", "Cu", "Cu", "Cu", "Cu", "Cu", "Cu", "Cu", "Cu", "Cu", "Cu", "Cu", "Cu", "Cu", "Cu", "Cu", "Cu", "Cu", "Cu", "Cu", "Cu", "Cu", "Cu", "Cu", "Cu", "Cu", "Cu", "Cu", "Cu", "Cu", "Cu", "Cu", "Cu", "Cu", "Cu", "Cu", "Cu", "Cu", "Cu", "Cu", "Cu", "Cu", "Cu", "Cu", "Cu", "Cu", "Cu", "Cu", "Cu", "Cu", "Cu", "Cu"], "positions_angstrom": [[5.484, 6.025, 5.5], [1.879, 12.694, 5.5], [2.38, 6.428, 5.918], [5.703, 13.097, 5.918], [4.481, 2.156, 5.817], [0.876, 8.826, 5.817], [0.356, 2.596, 6.27], [3.678, 9.265, 6.27], [4.143, 5.379, 6.612], [0.538, 12.049, 6.612], [2.456, 1.751, 6.638], [5.778, 8.42, 6.638], [0.614, 4.918, 6.705], [3.937, 11.588, 6.705], [5.84, 1.455, 6.784], [2.235, 8.125, 6.784], [2.725, 4.014, 6.606], [6.047, 10.684, 6.606], [5.454, 4.443, 7.593], [1.849, 11.113, 7.593], [0.782, 0.296, 7.666], [4.104, 6.965, 7.666], [4.092, 0.344, 7.735], [0.487, 7.014, 7.735], [5.765, 1.886, 8.756], [2.16, 8.555, 8.756], [2.425, 2.093, 8.892], [5.747, 8.762, 8.892], [0.94, 4.472, 8.924], [4.262, 11.142, 8.924], [3.652, 4.917, 9.601], [0.047, 11.587, 9.601], [4.082, 0.858, 9.661], [0.477, 7.528, 9.661], [5.743, 4.022, 9.783], [2.138, 10.692, 9.783], [0.618, 0.554, 9.878], [3.941, 7.224, 9.878], [2.281, 3.719, 9.994], [5.603, 10.388, 9.996], [6.035, 6.33, 10.067], [2.431, 12.998, 10.065], [5.44, 0.094, 10.709], [1.834, 6.771, 10.717], [3.962, 2.509, 10.754], [0.351, 9.176, 10.757], [0.557, 2.656, 10.862], [3.871, 9.33, 10.862], [2.185, 4.195, 11.895], [5.511, 10.858, 11.9], [5.687, 4.323, 12.082], [2.049, 10.992, 12.081], [0.935, 0.122, 12.166], [4.254, 6.773, 12.171], [3.593, 0.524, 12.918], [0.006, 7.2, 12.936], [0.454, 3.131, 12.788], [3.78, 9.799, 12.791], [2.141, 6.292, 12.965], [5.454, 12.964, 12.95], [3.885, 2.825, 13.023], [0.278, 9.5, 13.03], [5.553, 5.919, 13.224], [1.933, 12.582, 13.218], [5.992, 1.944, 13.278], [2.38, 8.633, 13.301], [1.8, 2.43, 13.854], [5.121, 9.023, 13.814], [0.439, 4.808, 13.807], [3.755, 11.458, 13.802], [3.907, 4.926, 13.994], [0.276, 11.648, 14.002], [6.978, 9.805, 16.098], [8.971, 11.38, 16.02], [8.563, 13.703, 15.955], [8.098, 16.047, 15.883], [7.543, 18.436, 15.868], [7.399, 7.454, 15.934], [11.395, 10.627, 15.974], [10.952, 12.98, 15.945], [10.558, 15.309, 16.068], [10.09, 17.693, 15.884], [9.575, 20.044, 16.034], [9.348, 9.007, 15.92], [6.516, 12.172, 15.877], [6.024, 14.528, 15.942], [12.501, 16.872, 16.056], [12.06, 19.289, 15.993], [11.885, 8.273, 15.765], [6.319, 8.43, 18.003], [8.38, 10.025, 18.037], [7.882, 12.373, 18.016], [7.461, 14.732, 17.968], [7.022, 17.073, 17.974], [6.537, 19.412, 18.005], [10.817, 9.225, 17.938], [10.37, 11.592, 18.027], [9.902, 13.941, 18.04], [9.445, 16.313, 17.98], [8.977, 18.643, 17.96], [8.789, 7.664, 18.019], [5.883, 10.811, 18.007], [12.379, 13.152, 17.955], [11.931, 15.514, 18.057], [11.432, 17.88, 18.016], [10.996, 20.237, 18.008], [5.739, 7.083, 20.054], [7.743, 8.652, 20.054], [7.286, 11.006, 20.054], [6.828, 13.36, 20.054], [6.371, 15.714, 20.054], [5.913, 18.068, 20.054], [10.204, 7.868, 20.054], [9.747, 10.222, 20.054], [9.29, 12.576, 20.054], [8.832, 14.93, 20.054], [8.375, 17.284, 20.054], [7.917, 19.638, 20.054], [12.209, 9.437, 20.054], [11.751, 11.791, 20.054], [11.294, 14.145, 20.054], [10.836, 16.499, 20.054], [10.379, 18.853, 20.054], [6.77, 9.698, 22.11], [8.774, 11.268, 22.11], [8.317, 13.622, 22.11], [7.859, 15.976, 22.11], [7.402, 18.33, 22.11], [7.227, 7.344, 22.11], [11.236, 10.483, 22.11], [10.778, 12.837, 22.11], [10.321, 15.191, 22.11], [9.863, 17.545, 22.11], [9.406, 19.899, 22.11], [9.232, 8.914, 22.11], [6.312, 12.052, 22.11], [5.855, 14.406, 22.11], [12.325, 16.76, 22.11], [11.868, 19.114, 22.11], [11.693, 8.129, 22.11]]}, "run_times": ["search of a film's placings with PET-MAD (140 atoms): 118 s on 16 vCPUs (AMD EPYC).", "r²SCAN+rVV10 relaxation of a slab, 5 runs (68 to 140 atoms): 53 to 486 s each on 16 vCPUs (AMD EPYC, Intel Xeon).", "r²SCAN+rVV10 levels of a slab (140 atoms): 158 s on 16 vCPUs (Intel Xeon)."]}